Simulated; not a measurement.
{"formula": "Ca2NiZn7", "space_group": "P-4m2", "property": "optical response and colour of a metal", "method": {"name": "r²SCAN", "program": "dft", "known_error": "In our tests on 21 metals, its reflectance near 633 nm missed the measured one by 4 percentage points in the median, but by 19 to 28 in copper, TiN and AuAl₂, and in an earlier test by 38 in VN."}, "notes": ["The spectrum is that of independent particles, without local fields or spin–orbit coupling. The free electrons' damping isn't calculated, but taken as 0.1 eV. The transitions between bands are smeared by 0.1 eV, and their lifetimes, which would smooth peaks and dips, are left out.", "A reflectance is a flat surface's at normal incidence, and the colour is that of its mirror reflection in daylight. They and ε are means over polarisations. The film is free-standing and has that mean ε, and the sunlight is AM1.5G. The sphere is far smaller than the wavelength, and a value for a range is a mean over photon energy.", "The lowest plasmon is taken as the first energy at which ε₁ rises through zero with an ε₂ under 2, or under 5 if that zero is sharp. The strongest peak of energy loss can lie far higher. Over 8 eV ε₁ often grazes zero, so the plasmon can be many eV wide, and another zero could have counted. Its energy hasn't been tested against measurement."], "structure": {"cell": {"a": 4.043, "c": 10.911}, "sites": [["Ca", "2g", 0, 0.5, 0.2449], ["Ni", "1a", 0, 0, 0], ["Zn", "1b", 0.5, 0.5, 0], ["Zn", "1c", 0.5, 0.5, 0.5], ["Zn", "1d", 0, 0, 0.5], ["Zn", "2g", 0, 0.5, 0.6426], ["Zn", "2g", 0, 0.5, 0.872]], "relaxed_in": "r²SCAN", "starting_structure": "a calculated one from the Alexandria database"}, "values": {"unscreened_plasma_energy_of_free_electrons_eV": 5.9, "least_unscreened_plasma_energy_over_polarisations_eV": 3.81, "polarisation_of_plasmon_and_onset": "across c", "lowest_plasmon_eV": 11.77, "interband_onset_eV": null, "reflectance_percent": {"450 nm": 70, "550 nm": 72, "633 nm": 75, "650 nm": 76}, "permittivity_at_633_nm": {"ε1": -15, "ε2": 12}, "interband_ε2": {"0.5 eV": 147, "0.75 eV": 56, "1 eV": 32, "1.25 eV": 22, "1.5 eV": 17, "2 eV": 11, "3 eV": 4.9, "5 eV": 4.8}, "plasmonic_quality_−ε1/ε2_at_633_nm": 1.2, "colour_CIELAB": {"L*": 88, "a*": 0, "b*": 2, "C*": 2}, "sunlight_absorbed_by_an_opaque_piece_percent": 22, "daylight_through_a_10_nm_film_percent": 31, "width_of_hyperbolic_range_eV": 0.0, "absorption_of_a_small_sphere_in_water_um2_per_um3": {"400 to 700 nm": 21, "700 to 1350 nm": 2.8}, "mean_interband_ε2_from_800_to_2500_nm": 44}, "ground_state": {"method": "r²SCAN", "program": "dft", "energy_above_hull_meV_per_atom": 80, "magnetic_order": "none"}, "notes_on_the_results": {"notes": ["The free electrons' plasma energy is 5.90 eV (6.7 across c and 3.8 along c). The plasmon is given for light polarised across c, where the crystal conducts best. With the transitions between bands, the lowest plasmon lies at 11.77 eV, where that polarisation's ε₁ rises through zero and ε₂, with the free electrons' part, is 0.77.", "Up to 8 eV, the mean ε₂ of the transitions between bands has a local peak of 6.5 at 4.1 eV. For light polarised across c, the ε₂ of the transitions between bands is already over 1 at 0.3 eV, the lowest energy that is looked at, so no onset is given. A clear window, in which it stays under 1 just above the plasmon, is looked for only where the plasmon lies under 5 eV.", "At 633 nm, depending on the polarisation, it reflects 78% across c and 69% along c, a contrast of 8 points by the unrounded values.", "Between 0.5 and 5 eV, a small sphere of it in water absorbs with its most prominent peak at 3.44 eV, where its cross-section for each volume is 77 μm² per μm³ and ε is −4.0 + 4.5i for the polarisation that absorbs most. By 5 eV that cross-section has risen further, to 110. The sphere's plasmon needs ε₁ near −3.5 and a small ε₂.", "From 0.32 eV to 0.42 eV, ε₁ is negative for one polarisation and positive for another. But to count as hyperbolic it has to be larger in size than ε₂ in both, and no such range is 0.05 eV wide. Within that stretch it comes nearest at 0.36 eV, where ε is −316 + 220i across c and 26 + 233i along c."]}, "run_times": {"this_property": ["r²SCAN single point with independent-particle optics (10 atoms, 324 k-points, 162-point k-mesh for the optics, 134 bands, k·p interpolation between the k-points): 92 s on 4 vCPUs (AMD EPYC)."]}}